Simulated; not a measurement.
{"formula": "ScTi2In", "space_group": "Cmcm", "property": "magnetic ground state among collinear orders", "method": {"name": "r²SCAN", "program": "dft", "known_error": "On metals with no moment on V to Ni or in an f shell in our tests, it told rightly whether a magnet has a net moment or is an antiferromagnet in 4 of 7, gave moments to 7 of 18 that have no magnetic order, and made weak magnets' moments several times too large. Its competing phases and elements may have used any of our builds. Put on one zero, their energies agreed within 0.13 meV per atom in nine of ten, but about one magnetic run in fifty ended in another state."}, "notes": ["The moments are spins alone, and a site's is that within a sphere whose radius is about 0.4 of its atom's shortest bond.", "The polarisation is averaged over about 0.1 eV.", "r²SCAN can give a metal moments that are too large, or that the real one lacks, and can choose the wrong order."], "caution": "Some of these results are doubtful; see the notes after them.", "values": {"magnetic_order": "ferromagnetic", "kind_of_order_is_decided_in_this_method": true, "net_moment_μB_per_formula_unit": 3.77, "magnetisation_T": 0.54, "site_moments_μB": {"Sc": 0.33, "Ti": 1.29, "In": -0.09}, "spin_polarisation_at_fermi_level_percent": 31, "list_of_orders": [{"order": "parallel spins", "energy_meV_per_magnetic_atom": 0}, {"order": "spins opposed in none of the Ti–Ti pairs at 2.87 Å, all at 2.90 Å, none at 3.07 Å, half at 4.73 Å and half at 5.53 Å", "energy_meV_per_magnetic_atom": 19.0}, {"order": "spins opposed in none of the Ti–Ti pairs at 2.87 Å, none at 2.90 Å, none at 3.07 Å, all at 4.73 Å and all at 5.53 Å", "energy_meV_per_magnetic_atom": 30}, {"order": "spins opposed in none of the Ti–Ti pairs at 2.87 Å, none at 2.90 Å, all at 3.07 Å, half at 4.73 Å and half at 5.53 Å", "energy_meV_per_magnetic_atom": 48}, {"order": "spins opposed in all of the Ti–Ti pairs at 2.87 Å, none at 2.90 Å, none at 3.07 Å, none at 4.73 Å and all at 5.53 Å", "energy_meV_per_magnetic_atom": 50}]}, "structure": {"cell": {"a": 5.963, "b": 11.061, "c": 4.911}, "sites": [["Sc", "4c", 0, 0.1832, 0.25], ["Ti", "8g", 0.2572, 0.4328, 0.25], ["In", "4c", 0, 0.6649, 0.25]], "relaxed_in": "r²SCAN", "starting_structure": "a calculated one from the Open Quantum Materials Database"}, "ground_state": {"method": "r²SCAN", "program": "dft", "energy_above_hull_meV_per_atom": 33}, "notes_on_the_results": {"notes": ["By their coarse meshes of k-points, the list's energies can be several meV off.", "The search of magnetic orders also led to another form, with space group P2_1/m and 20.17 Å³ per atom, which is 6 meV per atom lower, and which the energy above the hull doesn't count. That form is ferromagnetic, with moments of up to 1.37 μB within atomic spheres.", "This is the lowest state, but for one that is told of below, found from 19 collinear starts. The list's distances and energies, per Ti, are from rougher runs with fewer k-points, on the structure relaxed from parallel spins. With the two compared states relaxed and with the full k-points, the best other state lies 5.2 meV per Ti higher. The best other state turns over less often than the simplest orders do, as with two layers up and two down, or unevenly, as with one spin in four. Against parallel spins, the lowest of the simplest lies at +29 meV per Ti with the full k-points. The list leaves out further states, from +50 up.", "The best other state, which lay at +19.0 meV per Ti in the rougher runs, has relaxed into a structure that differs from the ground state's by a strain of up to 3.6% and shifts of up to 0.22 Å. A start with parallel spins that is relaxed from there ends in another form, 6 meV per atom below the one whose results are given here. So the difference between the orders holds a change of structure, and isn't only a coupling of the spins."]}}